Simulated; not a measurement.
{"material": "monolayer GeSe on Mo(100)", "family": "contacts to monolayer semiconductors", "design": {"channel": "GeSe", "contact": "Mo", "face": "(100)"}, "system": "monolayer GeSe on Mo(100)", "channel": "GeSe", "contact": "Mo", "contact_structure": "bcc", "contact_face": "(100)", "method": "One unstrained sheet on a slab of the contact, relaxed in r²SCAN+rVV10 by our DFT code, with 0.1 eV of Gaussian smearing, from a structure that the learned potential PET-MAD had chosen and relaxed. The Fermi level and the electrostatic potential are from r²SCAN+rVV10 single points in our DFT code. The work of separation is from r²SCAN+rVV10 single points on the whole and its two parts, in our DFT code. The free sheet's HSE06 band edges, from our DFT code, with corrections for spin–orbit coupling and the k-mesh from r²SCAN+rVV10 in VASP 6.6.1 (our patched build), are placed by the electrostatic potential at the sheet's innermost atoms. The values are the cells' weighted mean.", "check_against_measurements": {"summary": "Against published spectra of 18 monolayers on clean conductors (such as those of Bruix et al.), hole barriers were 0.20 eV off (root mean square, and 0.64 at worst), and the change from one channel to another 0.13 eV off, while three monolayer transistors' electron barriers (Xing et al. and Liu et al.) were 0.16 to 0.63 eV under the calculated ones. The change from one contact to another is much less sure: in those spectra it was 0.23 eV off, no better than predicting no change (0.20), and in devices, mostly of thicker flakes that were calculated as one sheet, it was 0.34 eV off against 0.42, a gain that rests on one laboratory's series, with only 5 of 14 large calculated changes measured at half their size or more. One more measured contact gave no result, as its relaxation didn't settle. A later comparison, with one spectrum each of MoSSe, WSSe, PtTe₂, phosphorene, arsenene and PbI₂ (such as that of Sakano et al.), was worse: their hole barriers were 0.38 eV off (0.73 for phosphorene), and a change of channel 0.41 eV, against 0.73 for predicting none. Beyond those, only the dichalcogenides of Mo and W, PtSe₂, InSe and GaSe were compared. The other properties, the metallic compounds and most of the other contacts weren't.", "properties": {"electron barrier": {"bar": "missed, with an error of 0.23 eV in a change of contact in spectra, against 0.20 for predicting no change, though it met the bar in devices and, over all the spectra, for a change of channel", "least_change_taken_as_resolved": "0.45 eV"}, "hole barrier": {"bar": "missed, with an error of 0.23 eV in a change of contact in spectra, against 0.20 for predicting no change, though it met the bar in devices and, over all the spectra, for a change of channel", "least_change_taken_as_resolved": "0.45 eV"}}, "failed": {"a barrier's change between two contacts, against spectra": "an error in a change of 0.23 eV, against a bar of 0.40 and 0.20 for predicting no change, though it beat that against devices"}}, "limits": "This is an ideal, clean and static contact to an undoped sheet, unlike a metal that is evaporated straight onto one. The free sheet's edges are moved rigidly, which leaves out the contact's screening of the gap and the mixing of their states. Barriers read from transistors can be far lower. Only pure Fe, Co and Ni have spin, and no charge density wave is looked for, though a contact's free top layer can relax into one. The sheet can shift one thin slab's work function by up to about 0.3 eV.", "caution": "Some of these results are doubtful; see the notes after them.", "definitions": "The electron barrier is the sheet's conduction edge less the Fermi level, and the hole barrier the Fermi level less its valence edge. The spacing is between the two facing planes of atoms. Each element of the sheet's lower face counts as a plane of its own, and the spacing is to the mean height of whichever lies lower. The work of separation parts the two without letting either relax.", "free_sheet": {"structure": "puckered", "lattice_A": [3.768, 4.628], "ionisation_energy_eV": 5.114, "electron_affinity_eV": 3.244}, "values": {"electron_barrier_eV": 1.102, "hole_barrier_eV": 0.768, "work_function_of_slab_underside_eV": 3.917, "vacuum_level_change_on_adding_sheet_eV": 0.698, "rigid_work_of_separation_J_per_m2": 4.761, "spacing_between_outer_planes_A": 1.485}, "cells": [{"contact_thickness": "6 planes", "contact_strains": [0.0174, -0.0244], "area_A2": 156.95, "weight": 0.5, "values": {"electron_barrier_eV": 1.102, "hole_barrier_eV": 0.769, "work_function_of_slab_underside_eV": 3.884, "vacuum_level_change_on_adding_sheet_eV": 0.732, "rigid_work_of_separation_J_per_m2": 4.758, "spacing_between_outer_planes_A": 1.493}, "largest_force_eV_per_A": 0.039, "structure_from_learned_potential": {"cell_A": [[3.768, 9.256, 0.0], [-15.073, 4.628, 0.0], [0.0, 0.0, 27.097]], "symbols": ["Ge", "Ge", "Se", "Se", "Ge", "Ge", "Se", "Se", "Ge", "Ge", "Se", "Se", "Ge", "Ge", "Se", "Se", "Ge", "Ge", "Se", "Se", "Ge", "Ge", "Se", "Se", "Ge", "Ge", "Se", "Se", "Ge", "Ge", "Se", "Se", "Ge", "Ge", "Se", "Se", "Mo", "Mo", "Mo", "Mo", "Mo", "Mo", "Mo", "Mo", "Mo", "Mo", "Mo", "Mo", "Mo", "Mo", "Mo", "Mo", "Mo", "Mo", "Mo", "Mo", "Mo", "Mo", "Mo", "Mo", "Mo", "Mo", "Mo", "Mo", "Mo", "Mo", "Mo", "Mo", "Mo", "Mo", "Mo", "Mo", "Mo", "Mo", "Mo", "Mo", "Mo", "Mo", "Mo", "Mo", "Mo", "Mo", "Mo", "Mo", "Mo", "Mo", "Mo", "Mo", "Mo", "Mo", "Mo", "Mo", "Mo", "Mo", "Mo", "Mo", "Mo", "Mo", "Mo", "Mo", "Mo", "Mo", "Mo", "Mo", "Mo", "Mo", "Mo", "Mo", "Mo", "Mo", "Mo", "Mo", "Mo", "Mo", "Mo", "Mo", "Mo", "Mo", "Mo", "Mo", "Mo", "Mo", "Mo", "Mo", "Mo", "Mo", "Mo", "Mo", "Mo", "Mo", "Mo", "Mo"], "positions_A": [[-10.99, 12.598, 16.916], [-9.14, 14.93, 19.231], [-11.283, 13.295, 19.254], [-9.262, 14.963, 16.444], [-9.458, 18.182, 16.125], [-9.232, 19.128, 19.652], [-11.142, 17.533, 19.619], [-9.36, 20.358, 17.054], [-6.944, 12.042, 15.983], [-5.544, 14.849, 19.449], [-7.434, 13.293, 19.722], [-5.211, 14.848, 16.745], [-6.511, 18.086, 15.954], [-5.493, 19.012, 19.631], [-7.444, 17.536, 19.082], [-5.346, 20.388, 17.449], [-3.741, 11.793, 15.994], [-1.972, 14.786, 19.601], [-3.702, 13.241, 20.097], [-2.053, 14.672, 16.853], [-3.362, 17.808, 16.123], [-1.756, 18.794, 19.692], [-3.63, 17.502, 18.665], [-1.701, 20.393, 17.738], [-0.76, 8.213, 16.071], [1.83, 10.284, 19.047], [-0.008, 8.503, 18.721], [2.19, 10.783, 16.379], [-0.304, 12.946, 16.966], [2.259, 14.598, 19.089], [0.183, 13.089, 19.36], [2.419, 14.298, 16.35], [-0.126, 17.564, 16.135], [1.83, 19.035, 19.582], [0.102, 17.421, 18.693], [1.917, 20.257, 17.336], [0.805, 9.578, 14.624], [0.466, 6.341, 14.829], [0.008, 3.141, 14.788], [0.062, 0.164, 14.812], [-2.27, 9.905, 14.855], [-2.504, 6.652, 14.727], [-2.732, 3.433, 14.8], [-5.425, 10.14, 15.008], [-5.615, 6.934, 14.768], [-5.832, 3.917, 14.658], [-8.553, 10.39, 14.828], [-8.781, 7.152, 14.789], [-8.966, 4.134, 14.693], [-11.631, 10.716, 14.737], [-11.899, 7.378, 14.665], [-12.059, 4.346, 14.608], [2.117, 7.825, 13.234], [1.885, 4.623, 13.225], [-13.47, 6.081, 13.131], [-9.91, 12.135, 13.246], [-0.956, 8.081, 13.192], [-1.157, 4.9, 13.186], [-1.421, 1.741, 13.132], [-4.012, 8.438, 13.232], [-4.203, 5.243, 13.204], [-4.464, 2.017, 13.24], [-7.074, 8.676, 13.225], [-7.288, 5.516, 13.212], [-7.514, 2.339, 13.186], [-10.147, 8.956, 13.189], [-10.399, 5.765, 13.172], [-6.83, 11.82, 13.174], [-11.54, 10.702, 11.584], [-11.776, 7.52, 11.584], [-12.012, 4.339, 11.584], [-8.479, 10.413, 11.584], [0.471, 6.363, 11.584], [0.236, 3.182, 11.584], [-11.305, 13.884, 11.584], [-2.591, 6.653, 11.584], [-2.826, 3.471, 11.584], [0.707, 9.545, 11.584], [-5.652, 6.942, 11.584], [-5.888, 3.76, 11.584], [-2.355, 9.834, 11.584], [-8.714, 7.231, 11.584], [-8.95, 4.049, 11.584], [-5.417, 10.124, 11.584], [-10.127, 8.966, 10.054], [-10.363, 5.785, 10.054], [-6.83, 11.859, 10.054], [-7.066, 8.677, 10.054], [-13.189, 9.256, 10.054], [-13.425, 6.074, 10.054], [-9.892, 12.148, 10.054], [-1.178, 4.917, 10.054], [-1.413, 1.735, 10.054], [2.12, 7.81, 10.054], [-4.239, 5.206, 10.054], [-4.475, 2.025, 10.054], [-0.942, 8.099, 10.054], [-7.301, 5.496, 10.054], [-3.768, 11.57, 10.054], [-4.004, 8.388, 10.054], [-8.714, 7.231, 8.369], [-8.95, 4.049, 8.369], [-5.417, 10.124, 8.369], [-5.652, 6.942, 8.369], [-11.776, 7.52, 8.369], [-12.012, 4.339, 8.369], [-8.479, 10.413, 8.369], [0.236, 3.182, 8.369], [0.0, 0.0, 8.369], [-11.54, 10.702, 8.369], [-2.826, 3.471, 8.369], [0.707, 9.545, 8.369], [0.471, 6.363, 8.369], [-5.888, 3.76, 8.369], [-2.355, 9.834, 8.369], [-2.591, 6.653, 8.369], [-7.301, 5.496, 7.0], [-3.768, 11.57, 7.0], [-4.004, 8.388, 7.0], [-4.239, 5.206, 7.0], [-10.363, 5.785, 7.0], [-6.83, 11.859, 7.0], [-7.066, 8.677, 7.0], [-13.425, 6.074, 7.0], [-9.892, 12.148, 7.0], [-10.127, 8.966, 7.0], [-1.413, 1.735, 7.0], [2.12, 7.81, 7.0], [-13.189, 9.256, 7.0], [-4.475, 2.025, 7.0], [-0.942, 8.099, 7.0], [-1.178, 4.917, 7.0]]}, "structure_after_dft": {"cell_A": [[3.768, 9.256, 0.0], [-15.073, 4.628, 0.0], [0.0, 0.0, 27.097]], "symbols": ["Ge", "Ge", "Se", "Se", "Ge", "Ge", "Se", "Se", "Ge", "Ge", "Se", "Se", "Ge", "Ge", "Se", "Se", "Ge", "Ge", "Se", "Se", "Ge", "Ge", "Se", "Se", "Ge", "Ge", "Se", "Se", "Ge", "Ge", "Se", "Se", "Ge", "Ge", "Se", "Se", "Mo", "Mo", "Mo", "Mo", "Mo", "Mo", "Mo", "Mo", "Mo", "Mo", "Mo", "Mo", "Mo", "Mo", "Mo", "Mo", "Mo", "Mo", "Mo", "Mo", "Mo", "Mo", "Mo", "Mo", "Mo", "Mo", "Mo", "Mo", "Mo", "Mo", "Mo", "Mo", "Mo", "Mo", "Mo", "Mo", "Mo", "Mo", "Mo", "Mo", "Mo", "Mo", "Mo", "Mo", "Mo", "Mo", "Mo", "Mo", "Mo", "Mo", "Mo", "Mo", "Mo", "Mo", "Mo", "Mo", "Mo", "Mo", "Mo", "Mo", "Mo", "Mo", "Mo", "Mo", "Mo", "Mo", "Mo", "Mo", "Mo", "Mo", "Mo", "Mo", "Mo", "Mo", "Mo", "Mo", "Mo", "Mo", "Mo", "Mo", "Mo", "Mo", "Mo", "Mo", "Mo", "Mo", "Mo", "Mo", "Mo", "Mo", "Mo", "Mo", "Mo", "Mo", "Mo", "Mo"], "positions_A": [[-10.791, 12.421, 16.738], [-9.113, 14.865, 19.176], [-11.25, 13.226, 19.076], [-9.195, 14.927, 16.449], [-9.477, 18.216, 16.06], [-9.181, 18.99, 19.478], [-11.081, 17.446, 19.244], [-9.377, 20.374, 17.023], [-6.94, 12.062, 16.024], [-5.463, 14.804, 19.503], [-7.36, 13.282, 19.764], [-5.237, 14.882, 16.748], [-6.529, 18.07, 16.002], [-5.499, 18.895, 19.58], [-7.372, 17.444, 18.74], [-5.137, 20.365, 17.507], [-3.77, 11.82, 16.031], [-1.884, 14.74, 19.53], [-3.619, 13.171, 20.003], [-2.105, 14.682, 16.845], [-3.371, 17.786, 16.093], [-1.784, 18.799, 19.711], [-3.614, 17.448, 18.663], [-1.668, 20.354, 17.713], [-0.72, 8.241, 16.061], [1.895, 10.2, 18.944], [-0.045, 8.451, 18.661], [2.215, 10.742, 16.334], [-0.349, 12.956, 16.885], [2.301, 14.597, 18.953], [0.24, 13.062, 19.248], [2.358, 14.303, 16.29], [-0.117, 17.515, 16.109], [1.817, 19.037, 19.536], [0.069, 17.428, 18.69], [1.905, 20.247, 17.254], [0.797, 9.56, 14.58], [0.462, 6.352, 14.787], [0.062, 3.17, 14.722], [0.115, 0.162, 14.792], [-2.275, 9.88, 14.814], [-2.524, 6.664, 14.651], [-2.762, 3.448, 14.751], [-5.426, 10.12, 14.945], [-5.642, 6.917, 14.748], [-5.822, 3.868, 14.646], [-8.543, 10.376, 14.826], [-8.791, 7.133, 14.762], [-8.956, 4.126, 14.682], [-11.621, 10.714, 14.765], [-11.898, 7.409, 14.641], [-12.028, 4.314, 14.564], [2.131, 7.825, 13.214], [1.878, 4.634, 13.217], [-13.462, 6.083, 13.14], [-9.892, 12.122, 13.238], [-0.94, 8.087, 13.182], [-1.162, 4.906, 13.197], [-1.417, 1.744, 13.151], [-4.003, 8.428, 13.233], [-4.222, 5.237, 13.184], [-4.459, 2.018, 13.215], [-7.074, 8.681, 13.235], [-7.295, 5.51, 13.198], [-7.505, 2.315, 13.23], [-10.153, 8.954, 13.195], [-10.395, 5.776, 13.159], [-6.818, 11.806, 13.199], [-11.54, 10.702, 11.592], [-11.776, 7.52, 11.592], [-12.012, 4.339, 11.592], [-8.479, 10.413, 11.592], [0.471, 6.363, 11.592], [0.236, 3.182, 11.592], [-11.305, 13.884, 11.592], [-2.591, 6.653, 11.592], [-2.826, 3.471, 11.592], [0.707, 9.545, 11.592], [-5.652, 6.942, 11.592], [-5.888, 3.76, 11.592], [-2.355, 9.834, 11.592], [-8.714, 7.231, 11.592], [-8.95, 4.049, 11.592], [-5.417, 10.124, 11.592], [-10.127, 8.966, 10.082], [-10.363, 5.785, 10.082], [-6.83, 11.859, 10.082], [-7.066, 8.677, 10.082], [-13.189, 9.256, 10.082], [-13.425, 6.074, 10.082], [-9.892, 12.148, 10.082], [-1.178, 4.917, 10.082], [-1.413, 1.735, 10.082], [2.12, 7.81, 10.082], [-4.239, 5.206, 10.082], [-4.475, 2.025, 10.082], [-0.942, 8.099, 10.082], [-7.301, 5.496, 10.082], [-3.768, 11.57, 10.082], [-4.004, 8.388, 10.082], [-8.714, 7.231, 8.429], [-8.95, 4.049, 8.429], [-5.417, 10.124, 8.429], [-5.652, 6.942, 8.429], [-11.776, 7.52, 8.429], [-12.012, 4.339, 8.429], [-8.479, 10.413, 8.429], [0.236, 3.182, 8.429], [0.0, 0.0, 8.429], [-11.54, 10.702, 8.429], [-2.826, 3.471, 8.429], [0.707, 9.545, 8.429], [0.471, 6.363, 8.429], [-5.888, 3.76, 8.429], [-2.355, 9.834, 8.429], [-2.591, 6.653, 8.429], [-7.301, 5.496, 7.056], [-3.768, 11.57, 7.056], [-4.004, 8.388, 7.056], [-4.239, 5.206, 7.056], [-10.363, 5.785, 7.056], [-6.83, 11.859, 7.056], [-7.066, 8.677, 7.056], [-13.425, 6.074, 7.056], [-9.892, 12.148, 7.056], [-10.127, 8.966, 7.056], [-1.413, 1.735, 7.056], [2.12, 7.81, 7.056], [-13.189, 9.256, 7.056], [-4.475, 2.025, 7.056], [-0.942, 8.099, 7.056], [-1.178, 4.917, 7.056]]}}, {"contact_thickness": "7 planes", "contact_strains": [0.0174, -0.0244], "area_A2": 156.95, "weight": 0.5, "values": {"electron_barrier_eV": 1.103, "hole_barrier_eV": 0.767, "work_function_of_slab_underside_eV": 3.949, "vacuum_level_change_on_adding_sheet_eV": 0.664, "rigid_work_of_separation_J_per_m2": 4.763, "spacing_between_outer_planes_A": 1.477}, "largest_force_eV_per_A": 0.01, "structure_from_learned_potential": {"cell_A": [[3.768, 9.256, 0.0], [-15.073, 4.628, 0.0], [0.0, 0.0, 28.789]], "symbols": ["Ge", "Ge", "Se", "Se", "Ge", "Ge", "Se", "Se", "Ge", "Ge", "Se", "Se", "Ge", "Ge", "Se", "Se", "Ge", "Ge", "Se", "Se", "Ge", "Ge", "Se", "Se", "Ge", "Ge", "Se", "Se", "Ge", "Ge", "Se", "Se", "Ge", "Ge", "Se", "Se", "Mo", "Mo", "Mo", "Mo", "Mo", "Mo", "Mo", "Mo", "Mo", "Mo", "Mo", "Mo", "Mo", "Mo", "Mo", "Mo", "Mo", "Mo", "Mo", "Mo", "Mo", "Mo", "Mo", "Mo", "Mo", "Mo", "Mo", "Mo", "Mo", "Mo", "Mo", "Mo", "Mo", "Mo", "Mo", "Mo", "Mo", "Mo", "Mo", "Mo", "Mo", "Mo", "Mo", "Mo", "Mo", "Mo", "Mo", "Mo", "Mo", "Mo", "Mo", "Mo", "Mo", "Mo", "Mo", "Mo", "Mo", "Mo", "Mo", "Mo", "Mo", "Mo", "Mo", "Mo", "Mo", "Mo", "Mo", "Mo", "Mo", "Mo", "Mo", "Mo", "Mo", "Mo", "Mo", "Mo", "Mo", "Mo", "Mo", "Mo", "Mo", "Mo", "Mo", "Mo", "Mo", "Mo", "Mo", "Mo", "Mo", "Mo", "Mo", "Mo", "Mo", "Mo", "Mo", "Mo", "Mo", "Mo", "Mo", "Mo", "Mo", "Mo", "Mo", "Mo", "Mo", "Mo", "Mo", "Mo", "Mo", "Mo", "Mo", "Mo"], "positions_A": [[-11.052, 12.546, 18.419], [-8.862, 14.869, 20.994], [-11.143, 13.341, 20.753], [-7.786, 15.058, 18.445], [-9.998, 15.482, 17.706], [-9.083, 19.155, 20.876], [-10.869, 17.44, 20.79], [-9.242, 20.095, 18.461], [-6.858, 12.006, 17.516], [-5.299, 14.768, 21.324], [-7.208, 13.268, 21.765], [-5.003, 14.856, 18.376], [-6.529, 18.103, 17.667], [-5.236, 19.227, 21.144], [-7.027, 17.797, 20.212], [-5.151, 20.664, 19.015], [-3.692, 11.776, 17.575], [-1.773, 14.73, 21.195], [-3.486, 13.156, 21.789], [-1.972, 14.659, 18.462], [-3.329, 17.821, 17.737], [-1.58, 18.835, 21.296], [-3.484, 17.587, 20.286], [-1.583, 20.434, 19.355], [-0.723, 8.158, 17.678], [1.831, 10.121, 20.594], [0.07, 8.262, 20.234], [2.015, 10.666, 17.986], [-0.264, 12.84, 18.56], [2.458, 14.522, 20.55], [0.331, 13.06, 20.925], [2.556, 14.22, 17.882], [-0.092, 17.551, 17.733], [1.992, 18.858, 21.184], [0.18, 17.363, 20.276], [1.978, 20.194, 19.0], [0.737, 9.563, 16.181], [0.512, 6.321, 16.405], [0.126, 3.292, 16.291], [-0.098, 0.044, 16.328], [-2.245, 9.896, 16.48], [-2.467, 6.62, 16.342], [-2.696, 3.409, 16.397], [-5.388, 10.123, 16.592], [-5.585, 6.925, 16.379], [-5.797, 3.914, 16.268], [-8.562, 10.389, 16.498], [-8.741, 7.177, 16.391], [-8.922, 4.155, 16.299], [-11.618, 10.624, 16.316], [-11.834, 7.422, 16.306], [-12.061, 4.406, 16.302], [2.101, 7.806, 14.778], [1.882, 4.602, 14.817], [-13.467, 6.045, 14.764], [-9.914, 12.113, 14.838], [-0.968, 8.082, 14.765], [-1.169, 4.935, 14.726], [-1.409, 1.774, 14.707], [-4.006, 8.432, 14.816], [-4.197, 5.237, 14.789], [-4.472, 2.023, 14.805], [-7.063, 8.687, 14.825], [-7.275, 5.518, 14.786], [-7.519, 2.336, 14.763], [-10.136, 8.949, 14.776], [-10.391, 5.781, 14.791], [-6.84, 11.856, 14.753], [-11.54, 10.702, 13.198], [-11.776, 7.52, 13.198], [-12.012, 4.339, 13.198], [-8.479, 10.413, 13.198], [0.471, 6.363, 13.198], [0.236, 3.182, 13.198], [-11.305, 13.884, 13.198], [-2.591, 6.653, 13.198], [-2.826, 3.471, 13.198], [0.707, 9.545, 13.198], [-5.652, 6.942, 13.198], [-5.888, 3.76, 13.198], [-2.355, 9.834, 13.198], [-8.714, 7.231, 13.198], [-8.95, 4.049, 13.198], [-5.417, 10.124, 13.198], [-10.127, 8.966, 11.606], [-10.363, 5.785, 11.606], [-6.83, 11.859, 11.606], [-7.066, 8.677, 11.606], [-13.189, 9.256, 11.606], [-13.425, 6.074, 11.606], [-9.892, 12.148, 11.606], [-1.178, 4.917, 11.606], [-1.413, 1.735, 11.606], [2.12, 7.81, 11.606], [-4.239, 5.206, 11.606], [-4.475, 2.025, 11.606], [-0.942, 8.099, 11.606], [-7.301, 5.496, 11.606], [-3.768, 11.57, 11.606], [-4.004, 8.388, 11.606], [-8.714, 7.231, 10.046], [-8.95, 4.049, 10.046], [-5.417, 10.124, 10.046], [-5.652, 6.942, 10.046], [-11.776, 7.52, 10.046], [-12.012, 4.339, 10.046], [-8.479, 10.413, 10.046], [0.236, 3.182, 10.046], [0.0, 0.0, 10.046], [-11.54, 10.702, 10.046], [-2.826, 3.471, 10.046], [0.707, 9.545, 10.046], [0.471, 6.363, 10.046], [-5.888, 3.76, 10.046], [-2.355, 9.834, 10.046], [-2.591, 6.653, 10.046], [-7.301, 5.496, 8.374], [-3.768, 11.57, 8.374], [-4.004, 8.388, 8.374], [-4.239, 5.206, 8.374], [-10.363, 5.785, 8.374], [-6.83, 11.859, 8.374], [-7.066, 8.677, 8.374], [-13.425, 6.074, 8.374], [-9.892, 12.148, 8.374], [-10.127, 8.966, 8.374], [-1.413, 1.735, 8.374], [2.12, 7.81, 8.374], [-13.189, 9.256, 8.374], [-4.475, 2.025, 8.374], [-0.942, 8.099, 8.374], [-1.178, 4.917, 8.374], [-5.888, 3.76, 7.0], [-2.355, 9.834, 7.0], [-2.591, 6.653, 7.0], [-2.826, 3.471, 7.0], [-8.95, 4.049, 7.0], [-5.417, 10.124, 7.0], [-5.652, 6.942, 7.0], [-12.012, 4.339, 7.0], [-8.479, 10.413, 7.0], [-8.714, 7.231, 7.0], [-11.305, 13.884, 7.0], [-11.54, 10.702, 7.0], [-11.776, 7.52, 7.0], [0.707, 9.545, 7.0], [0.471, 6.363, 7.0], [0.236, 3.182, 7.0]]}, "structure_after_dft": {"cell_A": [[3.768, 9.256, 0.0], [-15.073, 4.628, 0.0], [0.0, 0.0, 28.789]], "symbols": ["Ge", "Ge", "Se", "Se", "Ge", "Ge", "Se", "Se", "Ge", "Ge", "Se", "Se", "Ge", "Ge", "Se", "Se", "Ge", "Ge", "Se", "Se", "Ge", "Ge", "Se", "Se", "Ge", "Ge", "Se", "Se", "Ge", "Ge", "Se", "Se", "Ge", "Ge", "Se", "Se", "Mo", "Mo", "Mo", "Mo", "Mo", "Mo", "Mo", "Mo", "Mo", "Mo", "Mo", "Mo", "Mo", "Mo", "Mo", "Mo", "Mo", "Mo", "Mo", "Mo", "Mo", "Mo", "Mo", "Mo", "Mo", "Mo", "Mo", "Mo", "Mo", "Mo", "Mo", "Mo", "Mo", "Mo", "Mo", "Mo", "Mo", "Mo", "Mo", "Mo", "Mo", "Mo", "Mo", "Mo", "Mo", "Mo", "Mo", "Mo", "Mo", "Mo", "Mo", "Mo", "Mo", "Mo", "Mo", "Mo", "Mo", "Mo", "Mo", "Mo", "Mo", "Mo", "Mo", "Mo", "Mo", "Mo", "Mo", "Mo", "Mo", "Mo", "Mo", "Mo", "Mo", "Mo", "Mo", "Mo", "Mo", "Mo", "Mo", "Mo", "Mo", "Mo", "Mo", "Mo", "Mo", "Mo", "Mo", "Mo", "Mo", "Mo", "Mo", "Mo", "Mo", "Mo", "Mo", "Mo", "Mo", "Mo", "Mo", "Mo", "Mo", "Mo", "Mo", "Mo", "Mo", "Mo", "Mo", "Mo", "Mo", "Mo", "Mo", "Mo"], "positions_A": [[-10.978, 12.488, 18.358], [-8.914, 14.82, 20.966], [-11.174, 13.28, 20.696], [-7.831, 15.041, 18.43], [-10.019, 15.526, 17.655], [-9.136, 19.03, 20.802], [-10.903, 17.292, 20.583], [-9.251, 20.09, 18.436], [-6.876, 12.024, 17.508], [-5.289, 14.734, 21.238], [-7.194, 13.208, 21.6], [-5.043, 14.864, 18.362], [-6.534, 18.097, 17.642], [-5.295, 19.142, 21.142], [-7.076, 17.678, 20.199], [-5.146, 20.562, 19.011], [-3.696, 11.798, 17.579], [-1.74, 14.698, 21.118], [-3.477, 13.112, 21.65], [-2.054, 14.655, 18.44], [-3.338, 17.797, 17.69], [-1.629, 18.847, 21.284], [-3.514, 17.564, 20.255], [-1.6, 20.426, 19.295], [-0.678, 8.191, 17.675], [1.776, 10.037, 20.589], [0.024, 8.173, 20.236], [1.953, 10.577, 18.003], [-0.352, 12.79, 18.493], [2.448, 14.439, 20.508], [0.305, 13.006, 20.839], [2.518, 14.184, 17.871], [-0.097, 17.514, 17.69], [1.967, 18.833, 21.186], [0.138, 17.369, 20.269], [1.929, 20.138, 18.988], [0.741, 9.536, 16.146], [0.495, 6.332, 16.376], [0.14, 3.313, 16.22], [-0.095, 0.01, 16.318], [-2.26, 9.876, 16.466], [-2.465, 6.621, 16.297], [-2.704, 3.383, 16.4], [-5.394, 10.117, 16.53], [-5.604, 6.896, 16.37], [-5.795, 3.865, 16.245], [-8.546, 10.372, 16.458], [-8.747, 7.146, 16.349], [-8.929, 4.156, 16.27], [-11.607, 10.608, 16.306], [-11.815, 7.405, 16.285], [-12.078, 4.396, 16.283], [2.11, 7.799, 14.73], [1.882, 4.615, 14.766], [-13.47, 6.06, 14.754], [-9.903, 12.112, 14.804], [-0.961, 8.076, 14.728], [-1.182, 4.935, 14.714], [-1.407, 1.78, 14.691], [-3.997, 8.426, 14.788], [-4.204, 5.239, 14.75], [-4.474, 2.023, 14.764], [-7.061, 8.692, 14.784], [-7.279, 5.517, 14.743], [-7.525, 2.315, 14.759], [-10.139, 8.945, 14.742], [-10.392, 5.781, 14.749], [-6.837, 11.842, 14.737], [-11.54, 10.702, 13.194], [-11.776, 7.52, 13.194], [-12.012, 4.339, 13.194], [-8.479, 10.413, 13.194], [0.471, 6.363, 13.194], [0.236, 3.182, 13.194], [-11.305, 13.884, 13.194], [-2.591, 6.653, 13.194], [-2.826, 3.471, 13.194], [0.707, 9.545, 13.194], [-5.652, 6.942, 13.194], [-5.888, 3.76, 13.194], [-2.355, 9.834, 13.194], [-8.714, 7.231, 13.194], [-8.95, 4.049, 13.194], [-5.417, 10.124, 13.194], [-10.127, 8.966, 11.628], [-10.363, 5.785, 11.628], [-6.83, 11.859, 11.628], [-7.066, 8.677, 11.628], [-13.189, 9.256, 11.628], [-13.425, 6.074, 11.628], [-9.892, 12.148, 11.628], [-1.178, 4.917, 11.628], [-1.413, 1.735, 11.628], [2.12, 7.81, 11.628], [-4.239, 5.206, 11.628], [-4.475, 2.025, 11.628], [-0.942, 8.099, 11.628], [-7.301, 5.496, 11.628], [-3.768, 11.57, 11.628], [-4.004, 8.388, 11.628], [-8.714, 7.231, 10.054], [-8.95, 4.049, 10.054], [-5.417, 10.124, 10.054], [-5.652, 6.942, 10.054], [-11.776, 7.52, 10.054], [-12.012, 4.339, 10.054], [-8.479, 10.413, 10.054], [0.236, 3.182, 10.054], [0.0, 0.0, 10.054], [-11.54, 10.702, 10.054], [-2.826, 3.471, 10.054], [0.707, 9.545, 10.054], [0.471, 6.363, 10.054], [-5.888, 3.76, 10.054], [-2.355, 9.834, 10.054], [-2.591, 6.653, 10.054], [-7.301, 5.496, 8.437], [-3.768, 11.57, 8.437], [-4.004, 8.388, 8.437], [-4.239, 5.206, 8.437], [-10.363, 5.785, 8.437], [-6.83, 11.859, 8.437], [-7.066, 8.677, 8.437], [-13.425, 6.074, 8.437], [-9.892, 12.148, 8.437], [-10.127, 8.966, 8.437], [-1.413, 1.735, 8.437], [2.12, 7.81, 8.437], [-13.189, 9.256, 8.437], [-4.475, 2.025, 8.437], [-0.942, 8.099, 8.437], [-1.178, 4.917, 8.437], [-5.888, 3.76, 7.052], [-2.355, 9.834, 7.052], [-2.591, 6.653, 7.052], [-2.826, 3.471, 7.052], [-8.95, 4.049, 7.052], [-5.417, 10.124, 7.052], [-5.652, 6.942, 7.052], [-12.012, 4.339, 7.052], [-8.479, 10.413, 7.052], [-8.714, 7.231, 7.052], [-11.305, 13.884, 7.052], [-11.54, 10.702, 7.052], [-11.776, 7.52, 7.052], [0.707, 9.545, 7.052], [0.471, 6.363, 7.052], [0.236, 3.182, 7.052]]}}], "notes_on_the_results": {"notes": ["in the first cell, the atoms of the sheet's two lowest planes lie from 1.27 to 2.98 Å over the contact's top plane, and the barriers are means over places that differ by up to 1.05 eV", "in the second cell, the atoms of the sheet's two lowest planes lie from 1.18 to 2.96 Å over the contact's top plane, and the barriers are means over places that differ by up to 0.82 eV", "a bond in the sheet has changed by over 10%, so the barriers only say where the free sheet's edges would lie"]}, "run_times": ["starting structure from the learned potential PET-MAD, 2 runs (132 to 148 atoms): 121 to 136 s each on 16 vCPUs (AMD EPYC).", "r²SCAN+rVV10 relaxation in our DFT code, 2 runs (132 to 148 atoms): 873 to 1,004 s each on 60 vCPUs (AMD EPYC).", "r²SCAN+rVV10 single point in our DFT code, 2 runs (132 to 148 atoms): 213 to 243 s each on 60 vCPUs (AMD EPYC).", "r²SCAN+rVV10 single points on the whole and its two parts in our DFT code, 2 runs (132 to 148 atoms): 380 to 488 s each on 60 vCPUs (AMD EPYC)."]}